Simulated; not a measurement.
{"material": "amorphous SiO₂/largely crystalline HfO₂ with an oxide layer of 50% Gd and 50% Sm, at 3.6×10¹⁴ cations/cm²", "family": "thinner and thicker dipole layers between amorphous silica and largely crystalline hafnia", "design": {"dopant": "Sm", "codopant": "Gd", "share": 50, "cations": 4}, "added_cations_1e14_per_cm2": {"Gd": 1.81, "Sm": 1.81}, "method": "Learned potentials made this structure. NEP89 quenched the two films, and PET-MAD relaxed them, and then, with every mass set to 25 u, melted the middle of the stack at 5000 K, held it at 3200 K for 4.5 ps, cooled it to 1400 K in 9 ps and then to 100 K, and relaxed it. r²SCAN in VASP at 420 eV (PAW, Γ point, dipole correction) then relaxed it for up to 12 steps, towards 0.12 eV/Å. Atoms tagged 0 stayed where the potentials put them, and those tagged 2 moved as one body. A threshold shift is the vacuum step of a blank, which is the same stack with a layer of HfO₂, less this stack's. The learned potential is poor for open 4f shells, so it melted Y in place of Gd, and only the DFT relaxation tells the two apart. There Gd is trivalent, with its 4f electrons held in the core, so their levels are left out of the gap. The learned potential is poor for open 4f shells, so it melted Y in place of Sm, and only the DFT relaxation tells the two apart. There Sm is trivalent, with its 4f electrons held in the core, so their levels are left out of the gap. Our DFT code has no PAW file of Eu, Gd or Yb with 4f in the core, so VASP calculated these cells. The undoped ones are our DFT code's. The blank's layer has as many cations as this one. What HSE06 adds to the blank is taken from a blank with eight. No cell was tested for whether bonds still join the silica to the hafnia.", "check_against_measurements": "At this dose the method failed its check. With La, Al and Y, mean shifts from the blank were 0.165 V off, where predicting no shift gives 0.166, though the three came out in the measured order. From the stack with no layer, which wasn't the check's zero, they were 0.05 V off. The measured values were interpolated or scaled from other doses, and the other elements and quantities are unchecked at this one. Measured with Gd alone, in other stacks: about −0.35 V from a cap of unknown dose, though +0.11 V without the gate's silicon overlayer (Caraveo-Frescas et al., Applied Physics Letters, 2012). No measured shift was compared for Sm.", "limits": "There is no silicon channel, gate metal or fixed charge, and the layer was put at the interface by hand. The potentials have no explicit long-range electrostatics. PET-MAD's energies favour large dipoles more than r²SCAN's do, so it probably exaggerates differences between layers. The slab's free faces can set its gap. The melt's height is fixed by an assumed volume for each oxide, which the added thickness mostly repeats.", "note": "This is one small glass. Its step scatters from glass to glass by 0.6 to 1.2 V, depending on the layer, so only the mean of many is a prediction. A state's shares are of its weight inside VASP's PAW spheres, and another division would give other shares.", "caution": "Some of these results are doubtful; see the notes after them.", "zero_of_the_shifts": "The blank only adds HfO₂ to HfO₂, which should shift nothing, yet its vacuum step lies 0.21 ± 0.05 V from that of the stack with no layer, for an unknown cause. So the zero of these shifts is unsure by about that much, and those from the blank were mostly more negative than the measured ones.", "threshold_shift_of_all_cells_V": {"mean": -0.301, "standard_error": 0.076, "cells": 128, "mean_from_the_stack_with_no_layer": -0.088}, "r2SCAN": {"vacuum_step_hafnia_less_silica_eV": -3.098, "slab_gap_eV": 1.289, "highest_filled_state_shares": {"O": 0.98, "Si": 0.02, "Hf": 0.0, "Gd": 0.0, "Sm": 0.0}, "lowest_empty_state_shares": {"O": 0.15, "Si": 0.0, "Hf": 0.85, "Gd": 0.0, "Sm": 0.0}, "threshold_shift_V": 2.178, "largest_force_left_eV_per_angstrom": 0.324, "dopants": {"Gd": {"effective_coordination_number": 4.97, "oxygen_bond_angstrom": 2.27, "share_of_its_oxygens_on_Si": 0.44, "share_of_its_oxygens_on_Hf": 0.56}, "Sm": {"effective_coordination_number": 4.86, "oxygen_bond_angstrom": 2.344, "share_of_its_oxygens_on_Si": 0.2, "share_of_its_oxygens_on_Hf": 0.8}}, "Si_O_Si_bridges": 46, "oxygens_on_one_Si": 4, "O_O_bonds": 0}, "structure_from_the_learned_potentials": {"cell_angstrom": [10.5, 10.5, 28.0], "elements": "O Si O Si O O O O O O Si O Si O O O O Si O Si O O O Si O O Si O O O O Si Si Si O O Si O Si O O O O O O O Si Si Si O Si O Si Si O Si O O O O Si O Si Si O O O O O O Si O O Hf O O Hf Hf Hf Hf O Hf O O Hf O Hf Hf Hf Hf O Hf O O O Hf O O Hf Hf O O O O O O O O O O O Hf Hf O O O O O Hf O Hf Hf O Hf Hf O O O Hf O O O O O O O Hf O O O O O O O O O Gd Sm O O O O Gd Sm", "tags": "0111001110100100101001000110011000001110001100011101000001111011111110112112122221121222211112211221122221221212112122212112111222211211111212111111111111", "positions_angstrom": [[3.092, 1.121, 7.618], [0.616, 9.475, 12.784], [5.289, 5.803, 9.937], [5.836, 9.02, 10.91], [2.183, 6.984, 5.826], [3.866, 6.94, 7.867], [1.728, 2.271, 9.599], [9.531, 8.687, 8.842], [2.997, 1.088, 11.567], [9.058, 6.115, 8.536], [2.869, 10.057, 10.97], [5.565, 9.463, 7.459], [1.804, 0.98, 8.583], [0.139, 6.995, 10.566], [3.583, 2.873, 5.803], [0.832, 9.074, 6.465], [9.465, 1.543, 9.836], [8.568, 6.41, 7.025], [2.041, 10.196, 9.581], [7.041, 9.083, 8.021], [3.903, 4.361, 8.1], [0.033, 7.986, 13.075], [1.005, 6.893, 8.138], [4.42, 4.039, 6.586], [9.868, 6.897, 6.136], [5.889, 7.629, 11.764], [6.878, 1.24, 11.755], [9.535, 0.22, 5.457], [8.294, 2.97, 8.086], [0.48, 2.051, 11.928], [4.274, 9.352, 10.634], [8.001, 0.454, 5.989], [0.483, 0.132, 6.191], [3.167, 1.306, 6.012], [6.786, 10.088, 5.252], [8.024, 4.979, 6.402], [2.693, 5.263, 11.643], [6.685, 5.146, 12.182], [8.237, 4.57, 12.169], [7.524, 7.674, 7.267], [7.779, 2.079, 5.811], [0.487, 0.898, 7.638], [6.754, 8.9, 9.61], [9.262, 5.791, 12.392], [7.997, 10.326, 7.519], [5.934, 3.531, 6.793], [3.774, 6.914, 6.222], [8.246, 2.609, 9.65], [1.967, 2.291, 11.198], [2.169, 9.257, 12.218], [7.532, 3.424, 6.735], [4.125, 5.755, 12.382], [3.947, 5.738, 8.974], [5.308, 9.598, 5.862], [4.627, 8.132, 5.511], [0.841, 7.464, 6.614], [4.285, 0.281, 5.445], [6.93, 1.799, 10.212], [6.404, 10.193, 11.864], [10.344, 10.023, 11.433], [9.824, 1.017, 11.291], [4.343, 5.45, 5.758], [10.152, 7.263, 9.051], [5.543, 6.074, 11.516], [8.472, 3.83, 10.731], [1.47, 5.919, 12.428], [2.584, 3.658, 11.753], [2.772, 5.723, 10.099], [8.502, 1.206, 12.259], [1.712, 0.873, 5.38], [0.069, 6.684, 12.109], [8.388, 3.647, 13.494], [3.765, 3.153, 20.742], [6.873, 8.323, 16.969], [2.137, 5.057, 14.89], [8.966, 8.4, 22.696], [1.567, 8.387, 17.104], [10.262, 3.148, 22.324], [2.351, 8.401, 21.224], [5.014, 3.149, 22.326], [6.486, 10.149, 20.934], [6.817, 1.162, 17.067], [5.364, 1.391, 15.663], [9.015, 6.648, 20.739], [9.355, 10.018, 18.589], [8.965, 1.402, 22.696], [10.262, 6.648, 22.324], [10.264, 10.148, 22.325], [7.599, 1.399, 21.221], [1.411, 4.784, 16.621], [10.318, 1.558, 18.587], [3.818, 3.158, 18.691], [0.025, 8.326, 18.824], [9.014, 10.148, 20.739], [3.716, 8.402, 22.7], [6.625, 5.153, 17.338], [0.442, 6.717, 16.925], [3.716, 4.905, 22.7], [2.35, 4.902, 21.225], [3.912, 6.431, 18.695], [5.641, 6.997, 17.883], [0.906, 4.899, 22.747], [3.716, 1.402, 22.699], [8.966, 4.9, 22.697], [1.237, 6.651, 20.936], [2.983, 6.186, 16.998], [9.016, 3.149, 20.738], [6.159, 8.398, 22.744], [5.122, 1.624, 18.496], [6.488, 3.148, 20.936], [0.388, 2.734, 16.015], [5.014, 10.148, 22.326], [1.312, 1.442, 17.262], [7.946, 8.377, 19.002], [6.158, 1.398, 22.747], [2.623, 3.136, 17.122], [1.237, 3.149, 20.937], [1.237, 10.151, 20.936], [7.6, 4.899, 21.221], [7.849, 1.285, 19.014], [2.349, 1.4, 21.225], [9.449, 6.6, 18.496], [10.267, 4.61, 18.138], [7.599, 8.399, 21.221], [3.998, 10.414, 18.642], [7.951, 1.624, 15.394], [2.592, 4.881, 19.176], [3.765, 10.15, 20.741], [5.013, 6.648, 22.325], [6.486, 6.648, 20.934], [3.766, 6.652, 20.74], [5.113, 4.669, 18.585], [2.781, 8.331, 15.468], [0.908, 8.399, 22.748], [7.406, 3.251, 17.259], [2.551, 1.398, 19.113], [8.968, 3.152, 18.644], [8.087, 9.99, 16.981], [8.082, 6.606, 16.942], [0.908, 1.398, 22.748], [5.647, 4.948, 15.594], [6.158, 4.898, 22.746], [5.513, 9.827, 17.454], [2.941, 8.402, 18.785], [2.921, 0.063, 16.955], [0.398, 0.033, 13.962], [9.738, 1.913, 14.301], [4.359, 9.928, 15.329], [5.983, 2.128, 12.702], [7.918, 4.993, 19.11], [5.716, 8.242, 15.325], [0.4, 10.072, 17.056], [6.443, 3.044, 14.531], [3.846, 6.354, 14.96]]}, "structure_after_r2SCAN": {"cell_angstrom": [10.5, 10.5, 28.0], "elements": "O Si O Si O O O O O O Si O Si O O O O Si O Si O O O Si O O Si O O O O Si Si Si O O Si O Si O O O O O O O Si Si Si O Si O Si Si O Si O O O O Si O Si Si O O O O O O Si O O Hf O O Hf Hf Hf Hf O Hf O O Hf O Hf Hf Hf Hf O Hf O O O Hf O O Hf Hf O O O O O O O O O O O Hf Hf O O O O O Hf O Hf Hf O Hf Hf O O O Hf O O O O O O O Hf O O O O O O O O O Gd Sm O O O O Gd Sm", "tags": "0111001110100100101001000110011000001110001100011101000001111011111110112112122221121222211112211221122221221212112122212112111222211211111212111111111111", "positions_angstrom": [[3.092, 1.121, 7.618], [0.622, 9.44, 12.86], [5.299, 5.768, 9.909], [5.81, 8.987, 10.893], [2.183, 6.984, 5.826], [3.866, 6.94, 7.867], [1.73, 2.28, 9.591], [9.556, 8.672, 8.998], [2.973, 1.116, 11.598], [9.058, 6.115, 8.536], [2.855, 10.082, 11.008], [5.565, 9.463, 7.459], [1.804, 0.98, 8.583], [0.147, 6.79, 10.595], [3.583, 2.873, 5.803], [0.832, 9.074, 6.465], [9.518, 1.483, 9.799], [8.568, 6.41, 7.025], [2.019, 10.218, 9.628], [7.041, 9.083, 8.021], [3.903, 4.361, 8.1], [0.031, 7.936, 13.076], [1.005, 6.893, 8.138], [4.42, 4.039, 6.586], [9.868, 6.897, 6.136], [5.828, 7.602, 11.738], [6.867, 1.177, 11.627], [9.535, 0.22, 5.457], [8.294, 2.97, 8.086], [0.45, 2.006, 11.922], [4.244, 9.362, 10.675], [8.001, 0.454, 5.989], [0.483, 0.132, 6.191], [3.167, 1.306, 6.012], [6.786, 10.088, 5.252], [8.024, 4.979, 6.402], [2.73, 5.258, 11.57], [6.829, 5.212, 12.096], [8.296, 4.488, 12.193], [7.524, 7.674, 7.267], [7.779, 2.079, 5.811], [0.487, 0.898, 7.638], [6.715, 8.878, 9.596], [9.475, 5.546, 12.535], [7.997, 10.326, 7.519], [5.934, 3.531, 6.793], [3.774, 6.914, 6.222], [8.304, 2.557, 9.621], [1.916, 2.29, 11.193], [2.226, 9.309, 12.353], [7.532, 3.424, 6.735], [4.195, 5.59, 12.298], [3.947, 5.738, 8.974], [5.308, 9.598, 5.862], [4.627, 8.132, 5.511], [0.841, 7.464, 6.614], [4.285, 0.281, 5.445], [6.979, 1.711, 10.09], [6.398, 10.147, 11.839], [10.397, 9.983, 11.5], [9.838, 0.95, 11.255], [4.343, 5.45, 5.758], [10.157, 7.248, 9.091], [5.602, 6.034, 11.479], [8.531, 3.731, 10.763], [1.684, 6.058, 12.517], [2.467, 3.691, 11.74], [2.75, 5.759, 10.063], [8.476, 1.119, 12.176], [1.712, 0.873, 5.38], [0.135, 6.599, 12.156], [8.23, 3.521, 13.5], [3.302, 2.79, 20.466], [6.355, 7.995, 16.658], [1.461, 4.552, 14.899], [8.503, 8.036, 22.421], [1.062, 7.99, 16.939], [9.8, 2.785, 22.049], [1.888, 8.037, 20.948], [4.552, 2.785, 22.051], [6.023, 9.785, 20.659], [6.38, 0.802, 16.806], [4.993, 1.078, 15.389], [8.552, 6.284, 20.463], [8.87, 9.663, 18.361], [8.503, 1.038, 22.421], [9.8, 6.284, 22.049], [9.801, 9.784, 22.05], [7.137, 1.035, 20.945], [0.88, 4.465, 16.717], [9.879, 1.101, 18.577], [3.364, 2.793, 18.418], [-0.468, 7.989, 18.641], [8.552, 9.784, 20.464], [3.254, 8.038, 22.424], [6.144, 4.829, 17.148], [-0.126, 6.386, 16.756], [3.253, 4.542, 22.425], [1.887, 4.538, 20.949], [3.448, 6.103, 18.448], [5.13, 6.692, 17.618], [0.444, 4.536, 22.471], [3.253, 1.038, 22.424], [8.503, 4.537, 22.422], [0.775, 6.287, 20.66], [2.378, 5.989, 16.842], [8.554, 2.786, 20.463], [5.696, 8.034, 22.469], [4.645, 1.293, 18.181], [6.025, 2.785, 20.66], [-0.43, 2.508, 16.405], [4.551, 9.784, 22.05], [0.826, 1.041, 17.2], [7.455, 8.014, 18.78], [5.696, 1.035, 22.472], [2.101, 2.722, 16.91], [0.774, 2.786, 20.662], [0.774, 9.787, 20.661], [7.138, 4.535, 20.946], [7.384, 0.97, 18.728], [1.887, 1.037, 20.949], [8.9, 6.308, 18.297], [9.813, 4.402, 18.204], [7.137, 8.036, 20.946], [3.562, 10.05, 18.358], [7.631, 1.295, 15.217], [2.09, 4.516, 18.873], [3.302, 9.787, 20.465], [4.551, 6.285, 22.049], [6.024, 6.285, 20.658], [3.303, 6.288, 20.465], [4.596, 4.348, 18.344], [2.185, 8.011, 15.262], [0.445, 8.036, 22.473], [6.96, 2.947, 16.971], [2.106, 1.035, 18.883], [8.607, 2.786, 18.296], [7.624, 9.61, 16.741], [7.556, 6.277, 16.712], [0.445, 1.035, 22.473], [5.121, 4.631, 15.444], [5.696, 4.534, 22.471], [5.093, 9.499, 17.251], [2.467, 8.073, 18.592], [2.466, -0.262, 16.732], [0.424, -0.0, 14.055], [9.463, 1.793, 14.278], [3.767, 9.693, 14.879], [5.925, 2.127, 12.455], [7.41, 4.6, 18.864], [5.211, 8.013, 15.044], [-0.066, 9.722, 16.901], [6.144, 2.841, 14.413], [3.163, 5.971, 14.696]]}, "notes_on_the_results": {"known_limit": "Where our DFT code holds a lanthanide's 4f shell in the core, it uses pslibrary's PAW files with an added f projector. That projector was set by agreement with VASP, so a repeat in VASP isn't wholly independent. "}, "run_times": ["melt and quench of 2 cells with the learned potential PET-MAD, 64 runs (154 atoms): 2,703 to 4,880 s each on 4 vCPUs (AMD EPYC).", "r²SCAN relaxation in VASP, 128 runs (154 atoms): 825 to 3,685 s each on 16 vCPUs (AMD EPYC, Intel Xeon).", "HSE06 single point in VASP, 4 runs (154 atoms): 1,452 to 1,565 s each on 16 vCPUs (AMD EPYC)."]}